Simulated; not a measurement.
{"material": "amorphous Si₇₃B₂₇ at 2.394 g/cm³", "family": "covalent amorphous films", "design": {"base": "Si", "second": "B", "second_percent": 27, "third": null, "third_percent": 0, "fourth": null, "fourth_percent": 0, "packing": 102}, "nominal_atomic_percent": {"B": 27.0, "Si": 73.0}, "method": "One cell of this glass, which learned potentials quenched from the melt and DFT then relaxed. One cell's values scatter about the glass's. Springs hindered gas molecules from forming while it was hot, and where there is Si they also hinder any O from bonding to C or H. The density is an input. So fast a quench leaves far more dangling bonds than a real film has, and the composition may really crystallise or unmix. VASP then calculated the cells in r²SCAN+rVV10 at one k-point, without spin. A cell counts as relaxed if no force is over 0.15 eV/Å. A learned potential proposes how the ions follow a strain or a field, and directions in which it slides are pinned. That can leave one cell's modulus a fifth too high. The moduli are Voigt's averages, an upper bound. Neighbours are counted within 0.4 Å of the sum of their covalent radii but not across four-membered rings, and their means are over the atoms other than hydrogen. The mean bond length averages each kind of bond's median, and leaves out bonds to hydrogen. The formation energy is from the elements' crystals and molecules, whose runs had their own cutoff and k-meshes, with no correction. The electrons' responses are plain r²SCAN's. The spectrum is of independent electrons on a finer mesh, with the empty bands raised by HSE06's shift. The index is at 633 nm, from ε∞ in a finite field, with that spectrum's dispersion. A defect's absorption can pull a cell's index below √ε∞.", "check_against_measurements": {"summary": "Against measurements on deposited films, at their measured densities, this method's mean error, and its root-mean-square error in a change, were: Young's modulus 15% high and 31% (9 cases, and 4 with no value); index 31% high and 76% (10 cases, and 7 with no value); dielectric constant κ 4% low and 23% (13 cases, and 1 with no value). Over amorphous materials of all sorts, they were 1% high and 2% for 50 bond lengths, and 1% high and 13% for 53 coordination numbers. The index did no better than predicting no change. No formation energy or thermal conductivity was compared.", "properties": {"Young's modulus": {"bar": "missed, with an error in a change of 31%, against a bar of 22% and 143% for predicting no change", "least_change_taken_as_resolved": "37%"}, "dielectric constant κ": {"bar": "missed, with an error in a change of 23%, against a bar of 15% and 40% for predicting no change", "least_change_taken_as_resolved": "27%"}, "mean bond length": {"bar": "missed, with an error in a change of 2.7% among films, against a bar of 2% and 22% for predicting no change", "least_change_taken_as_resolved": "4%"}, "mean coordination number": {"bar": "missed, with an error in a change of 13% (15% among films), against a bar of 10% and 69% for predicting no change", "least_change_taken_as_resolved": "17%"}}, "failed": {"refractive index": "an error in a change of 76%, against a bar of 3.5% and 18% for predicting no change"}}, "atoms_in_the_cell": {"B": 28, "Si": 75}, "density_g_per_cm3": 2.394, "youngs_modulus_gpa": 132.954, "mean_coordination": 4.252, "mean_bond_length_angstrom": 2.178, "formation_energy_ev_per_atom": 0.327, "pressure_gpa": 0.266, "bulk_modulus_gpa": 87.897, "shear_modulus_gpa": 53.271, "failures": [], "structure_from_the_learned_potential": {"cubic_cell_side_angstrom": 11.867, "positions_angstrom": {"B": [[0.816, 9.932, 7.652], [5.572, 1.146, 1.282], [11.364, 0.568, 5.824], [6.305, 3.595, 10.007], [0.681, 4.274, 9.507], [10.367, 11.651, 6.953], [2.257, 0.017, 4.622], [1.074, 7.026, 0.368], [9.995, 5.227, 5.693], [3.236, 0.996, 5.605], [7.651, 9.885, 5.155], [0.893, 5.336, 0.757], [6.993, 2.431, 11.021], [8.165, 3.236, 10.086], [10.444, 7.222, 9.439], [0.663, 11.461, 4.931], [5.236, 0.178, 11.689], [5.676, 3.539, 11.639], [6.639, 2.522, 0.871], [4.868, 2.758, 1.086], [11.462, 9.321, 2.506], [4.282, 0.949, 10.427], [9.547, 0.56, 5.741], [3.45, 2.071, 9.517], [6.861, 0.973, 0.095], [11.843, 10.895, 6.507], [4.053, 1.45, 0.275], [0.183, 1.057, 9.505]], "Si": [[10.72, 0.069, 0.398], [1.214, 11.264, 9.134], [8.347, 3.444, 1.442], [11.813, 10.292, 10.932], [2.648, 10.383, 1.251], [2.515, 4.751, 6.067], [9.25, 8.325, 7.846], [6.207, 10.212, 6.554], [5.666, 5.503, 2.609], [10.222, 0.647, 8.731], [11.477, 9.617, 4.588], [4.09, 8.782, 4.15], [1.522, 2.483, 8.94], [9.152, 2.755, 8.38], [8.587, 3.967, 4.971], [6.291, 0.82, 9.955], [11.292, 11.31, 2.624], [3.542, 11.545, 9.05], [6.958, 5.148, 6.774], [0.326, 1.651, 11.451], [8.281, 11.386, 9.616], [4.755, 1.975, 4.634], [2.723, 5.074, 3.726], [5.415, 6.784, 7.444], [2.391, 7.405, 3.548], [4.903, 3.185, 8.608], [3.892, 5.162, 7.89], [1.257, 0.91, 3.055], [5.533, 0.31, 3.112], [5.865, 7.721, 3.175], [7.559, 4.886, 9.0], [9.541, 10.043, 5.983], [5.906, 2.164, 6.681], [8.221, 2.023, 6.347], [8.437, 11.628, 0.042], [10.015, 8.497, 1.396], [11.048, 5.999, 4.195], [5.804, 8.053, 9.374], [9.572, 2.553, 3.176], [2.436, 8.722, 7.613], [1.296, 8.496, 1.763], [0.638, 4.847, 2.711], [0.628, 7.603, 5.035], [11.671, 5.835, 8.54], [4.612, 10.118, 0.057], [2.775, 5.637, 11.814], [10.708, 4.073, 7.176], [2.18, 0.818, 0.834], [4.469, 8.639, 6.397], [11.38, 7.958, 11.201], [9.443, 0.334, 3.765], [7.9, 5.096, 2.966], [11.814, 4.009, 11.368], [2.19, 2.448, 6.622], [4.386, 3.592, 2.915], [7.812, 7.998, 4.508], [2.08, 7.609, 10.506], [6.696, 7.052, 11.243], [0.026, 2.492, 5.845], [7.511, 10.949, 3.462], [9.418, 4.224, 11.386], [7.366, 9.559, 8.517], [8.107, 9.86, 1.448], [8.849, 6.314, 10.399], [9.316, 6.962, 2.986], [11.844, 2.81, 3.519], [6.213, 8.651, 1.011], [4.6, 0.141, 6.928], [11.228, 9.21, 8.893], [3.778, 9.16, 9.831], [3.545, 10.908, 3.402], [2.27, 5.477, 9.519], [5.212, 5.444, 0.291], [1.373, 6.652, 7.002], [8.691, 6.629, 6.263]]}}, "structure_relaxed_by_dft": {"cubic_cell_side_angstrom": 11.867, "positions_angstrom": {"B": [[0.793, 9.913, 7.65], [5.571, 1.129, 1.289], [11.41, 0.588, 5.886], [6.292, 3.577, 9.998], [0.47, 4.241, 9.311], [10.343, 11.715, 6.986], [2.277, 11.841, 4.631], [1.119, 7.011, 0.359], [10.126, 5.267, 5.88], [3.261, 0.933, 5.648], [7.675, 9.885, 5.157], [0.813, 5.308, 0.725], [6.938, 2.429, 11.043], [8.111, 3.303, 10.141], [10.408, 7.298, 9.477], [0.715, 11.468, 5.052], [5.251, 0.133, 11.69], [5.633, 3.463, 11.632], [6.64, 2.488, 0.895], [4.86, 2.733, 1.116], [11.502, 9.356, 2.479], [4.268, 0.893, 10.383], [9.574, 0.677, 5.757], [3.445, 2.161, 9.619], [6.87, 0.935, 0.106], [11.823, 10.959, 6.624], [4.072, 1.431, 0.239], [0.102, 0.983, 9.584]], "Si": [[10.723, 0.069, 0.359], [1.239, 11.29, 9.072], [8.334, 3.402, 1.439], [11.828, 10.355, 10.869], [2.673, 10.37, 1.212], [2.443, 4.704, 6.022], [9.214, 8.41, 7.875], [6.201, 10.197, 6.517], [5.779, 5.411, 2.572], [10.124, 0.643, 8.796], [11.463, 9.726, 4.595], [4.162, 8.765, 4.056], [1.496, 2.439, 8.974], [9.151, 2.793, 8.418], [8.463, 4.185, 5.272], [6.278, 0.831, 9.975], [11.289, 11.384, 2.629], [3.55, 11.412, 9.061], [6.991, 5.358, 6.784], [0.336, 1.704, 11.499], [8.208, 11.358, 9.621], [4.771, 1.965, 4.687], [2.72, 5.057, 3.705], [5.291, 6.808, 7.362], [2.46, 7.386, 3.485], [4.859, 3.262, 8.605], [3.804, 5.166, 7.846], [1.276, 0.885, 3.064], [5.533, 0.305, 3.125], [5.961, 7.64, 3.167], [7.664, 4.886, 8.945], [9.534, 10.087, 6.002], [5.899, 2.086, 6.766], [8.232, 2.107, 6.366], [8.448, 11.587, 0.034], [10.032, 8.477, 1.46], [11.127, 5.975, 4.277], [5.746, 8.001, 9.331], [9.746, 2.401, 2.869], [2.38, 8.716, 7.439], [1.331, 8.509, 1.736], [0.636, 4.866, 2.695], [0.661, 7.707, 4.905], [11.729, 6.048, 8.547], [4.644, 10.058, 0.047], [2.69, 5.529, 11.774], [10.849, 4.027, 7.387], [2.202, 0.818, 0.827], [4.441, 8.683, 6.313], [11.403, 7.981, 11.223], [9.374, 0.35, 3.789], [8.039, 5.002, 3.08], [11.738, 4.033, 11.287], [2.185, 2.333, 6.648], [4.404, 3.58, 2.953], [7.884, 7.995, 4.517], [2.0, 7.573, 10.447], [6.663, 7.017, 11.188], [0.013, 2.54, 5.832], [7.499, 10.931, 3.446], [9.379, 4.28, 11.413], [7.274, 9.55, 8.52], [8.11, 9.821, 1.441], [8.823, 6.334, 10.37], [9.403, 6.908, 3.044], [0.037, 2.84, 3.51], [6.245, 8.586, 0.992], [4.636, 0.087, 6.942], [11.177, 9.256, 8.881], [3.754, 9.114, 9.846], [3.564, 10.892, 3.346], [2.157, 5.432, 9.46], [5.211, 5.399, 0.25], [1.351, 6.681, 6.876], [8.816, 6.714, 6.321]]}}, "run_times": ["melt and quenches on learned NEPs in LAMMPS, and an anneal on PET-MAD-S 1.6, 6 runs (97 to 103 atoms): 4,175 to 5,388 s each on 4 vCPUs (AMD EPYC).", "r²SCAN+rVV10 relaxation in VASP, 6 runs (97 to 103 atoms): 299 to 910 s each on 16 vCPUs (AMD EPYC, Intel Xeon).", "a step, with no result, 4 runs: 41 to 109 s each on 16 vCPUs (AMD EPYC, Intel Xeon).", "r²SCAN+rVV10 elastic constants in VASP, 6 runs (97 to 103 atoms): 749 to 1,210 s each on 16 vCPUs (AMD EPYC).", "HSE06 levels in VASP, 4 runs (97 to 103 atoms): 58 to 98 s each on 16 vCPUs (AMD EPYC).", "r²SCAN optical spectrum in VASP, 4 runs (97 to 103 atoms): 298 to 437 s each on 16 vCPUs (AMD EPYC)."]}